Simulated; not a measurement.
{"material": "amorphous Si₄₈H₂₉N₂₃ at 2.464 g/cm³", "nominal_atomic_percent": {"H": 29.0, "N": 23.0, "Si": 48.0}, "how_its_cells_were_made": "Learned potentials (NEPs) cooled 6 melts of about 126 atoms (starting temperature 3000 to 3500 K) at 6.8 to 27 K/ps, at the stated density. Of several coolings of each, the amorphous one of lowest energy was annealed by the learned potential PET-MAD. The amorphous ones were 6 from NEP89. VASP, in r²SCAN+rVV10 without spin, then relaxed each glass's atoms at 0 K. Springs hindered gas molecules from forming while it was hot. The density is an input. So fast a quench leaves far more dangling bonds than a real film has, and the composition may really crystallise or unmix.", "cell": "Number 2 of 6. One cell's values scatter about the glass's.", "atoms_in_the_cell": {"H": 37, "N": 29, "Si": 61}, "structure": {"method": "A learned potential's quench, last relaxed in r²SCAN+rVV10 by our DFT code.", "cubic_cell_side_angstrom": 11.327, "positions_angstrom": {"H": [[3.1, 4.84, 5.07], [1.53, 2.35, 9.26], [10.06, 11.06, 5.35], [11.17, 9.29, 8.54], [5.65, 1.07, 2.3], [4.54, 2.51, 3.57], [0.58, 4.68, 7.68], [10.0, 10.5, 1.46], [4.4, 2.47, 9.49], [5.34, 4.24, 8.47], [2.08, 7.89, 7.19], [0.35, 6.28, 7.38], [5.33, 4.19, 0.67], [10.96, 4.73, 2.86], [4.36, 7.43, 10.93], [9.14, 10.17, 9.25], [7.34, 2.8, 0.67], [1.36, 5.97, 3.94], [7.31, 0.52, 0.89], [5.49, 8.77, 0.94], [0.4, 4.54, 5.11], [10.03, 9.55, 7.18], [3.36, 8.62, 2.61], [4.61, 8.52, 7.97], [10.66, 9.63, 3.98], [10.62, 3.95, 8.78], [4.44, 2.8, 7.14], [6.84, 2.03, 3.58], [9.63, 8.8, 5.32], [0.74, 0.88, 9.34], [2.5, 5.04, 2.57], [10.86, 8.33, 6.86], [10.94, 2.22, 7.71], [5.1, 6.43, 8.88], [5.41, 2.95, 5.45], [5.24, 1.89, 0.1], [9.31, 1.14, 1.42]], "N": [[0.65, 4.88, 10.93], [3.34, 5.27, 10.56], [2.45, 3.08, 0.86], [3.52, 1.13, 5.12], [3.26, 9.98, 6.29], [3.2, 0.82, 7.91], [0.74, 0.0, 7.03], [1.54, 8.47, 4.65], [1.99, 2.99, 6.46], [3.02, 0.72, 2.27], [0.5, 1.03, 1.15], [9.66, 8.39, 10.55], [10.72, 6.75, 1.05], [9.38, 5.58, 10.19], [1.13, 0.01, 4.26], [10.97, 2.09, 5.28], [3.94, 7.21, 5.57], [3.08, 9.45, 0.19], [2.71, 0.7, 10.69], [9.99, 2.79, 10.89], [2.06, 3.23, 9.28], [0.92, 7.56, 10.0], [0.49, 10.18, 10.85], [3.16, 5.26, 7.63], [1.02, 9.57, 2.09], [1.81, 2.74, 3.66], [2.33, 9.72, 8.9], [4.45, 3.3, 2.94], [2.14, 6.99, 1.07]], "Si": [[5.14, 7.61, 4.32], [0.96, 3.19, 5.1], [2.28, 10.77, 7.5], [4.76, 9.95, 0.4], [2.36, 8.65, 1.53], [10.32, 7.44, 2.6], [8.6, 6.03, 6.87], [9.91, 3.7, 2.66], [7.81, 4.58, 2.07], [8.22, 9.22, 11.04], [5.76, 4.4, 3.2], [5.19, 6.42, 2.28], [5.99, 4.33, 5.5], [7.73, 2.28, 7.97], [8.4, 8.71, 2.04], [1.89, 4.07, 7.78], [9.36, 6.86, 11.32], [3.35, 1.98, 6.62], [6.6, 3.89, 9.17], [6.06, 3.12, 11.3], [9.29, 1.62, 9.75], [7.22, 10.05, 7.08], [7.67, 1.12, 4.43], [0.78, 9.76, 3.77], [9.44, 2.62, 4.66], [3.92, 1.1, 9.45], [7.24, 7.02, 5.21], [4.61, 0.02, 2.19], [0.09, 10.66, 1.09], [5.66, 10.93, 9.85], [8.42, 6.39, 3.37], [7.59, 10.31, 3.5], [6.46, 0.79, 6.51], [3.69, 6.43, 0.51], [5.87, 9.0, 8.6], [8.2, 3.83, 6.26], [7.24, 6.68, 1.08], [2.14, 10.41, 10.47], [3.95, 5.51, 6.08], [0.48, 7.07, 4.37], [2.27, 7.99, 9.03], [4.49, 11.09, 5.63], [2.37, 1.1, 3.82], [0.02, 0.43, 5.54], [2.76, 8.42, 5.84], [2.14, 4.04, 10.78], [7.73, 0.16, 10.83], [11.0, 0.87, 8.29], [8.18, 9.07, 5.29], [5.34, 9.91, 3.87], [2.81, 3.61, 2.52], [3.68, 6.1, 9.05], [10.73, 6.92, 6.45], [11.13, 8.9, 9.93], [6.79, 7.58, 10.18], [0.8, 6.52, 0.11], [10.42, 2.09, 1.11], [10.51, 4.28, 10.2], [9.28, 10.62, 7.84], [7.98, 5.82, 9.15], [2.18, 1.39, 0.87]]}}, "density": {"method": "It's an input.", "g_per_cm3": 2.46}, "pressure": {"method": "The static pressure at that density, in r²SCAN+rVV10 by our DFT code.", "known_error": "It was within 1.5 GPa of VASP's in 19 films. It depends on the quench, and isn't a prediction of a deposited film's stress.", "gpa": 5.5}, "thermal_conductivity": {"method": "Calculated by the harmonic theory of Allen and Feldman, in r²SCAN+rVV10 without spin, by our plane-wave PAW DFT code. That relaxed the cell's atoms again at its volume, to 0.003 eV/Å, and found its force constants by perturbation theory, at 500 eV and the k-point (¼, ¼, ¼). They were interpolated to 4×4×4 wavevectors, with the long-ranged forces of the Born charges. A mode's diffusivity sums its couplings to the others by the heat flux, and we gave that sum's delta function a Gaussian's standard deviation of 1.4 meV, which is four spacings of the lower half of the modes. The modes have Bose–Einstein statistics, and the structure is frozen at every temperature. Anharmonicity, the long free paths of sound waves, any electrons' heat and a film's interfaces are left out.", "known_error": "It failed its check, and can read far too low. For 17 films of silicon nitride, silicon and carbon at room temperature, it gave a median 0.7 of the measured value, and 0.4 to 1.0 for eight in ten. It told them apart no better than one constant does. Hydrogenated silicon came out at a third of the measured value, and a bulk diamond-like carbon at under a tenth. Three carbon films read 0.8 to 1.5 at room temperature, and 0.4 to 0.9 at 100 K.", "cautions": ["Some of these results are doubtful; see the notes after them."], "at_300_k_w_per_m_k": 0.802, "along_x_y_and_z_at_300_k_w_per_m_k": [0.668, 0.827, 0.912], "by_temperature_w_per_m_k": {"100 K": 0.393, "150 K": 0.557, "200 K": 0.669, "250 K": 0.746, "300 K": 0.802, "400 K": 0.875, "500 K": 0.918, "600 K": 0.944}, "notes_on_the_results": {"cautions": ["In this cell, halving or doubling the Gaussian changes the value at 100 K by 11%."]}}, "dielectric_response": {"method": "Perturbation theory in r²SCAN+rVV10 by our DFT code, on a shifted 2×2×2 mesh, with the ions' part from the harmonic modes at Γ. One soft mode can dominate that part in a cell.", "known_error": "These weren't checked against measurements, and defect levels in a quenched cell's gap can inflate them. In 16 cells the electronic constant was a median 7% above that of a method in VASP, and the static one 11%.", "electronic_dielectric_constant": 7.92, "static_dielectric_constant": 11.3, "mean_born_charges_e": {"H": -0.5, "N": -2.94, "Si": 1.7}}, "run_times": ["r²SCAN+rVV10 relaxation, perturbation theory with a field and Allen–Feldman sums in our DFT code (127 atoms): 830 s on 16 vCPUs (AMD EPYC)."]}